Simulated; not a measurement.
{"material": "amorphous SiO₂/largely crystalline HfO₂ with an oxide layer of 75% Ge and 25% Al", "family": "dipole layers between amorphous silica and largely crystalline hafnia", "design": {"dopant": "Ge", "codopant": "Al", "share": 25}, "added_cations_1e14_per_cm2": {"Al": 1.81, "Ge": 5.44}, "method": "Learned potentials made this structure. NEP89 quenched the two films, and PET-MAD relaxed them, and then, with every mass set to 25 u, melted the middle of the stack at 5000 K, held it at 3200 K for 4.5 ps, cooled it to 1400 K in 9 ps and then to 100 K, and relaxed it. r²SCAN at 500 eV (PAW, Γ point, dipole correction) then relaxed it for up to 12 steps, towards 0.12 eV/Å. Atoms tagged 0 stayed where the potentials put them, and those tagged 2 moved as one body. The undoped stacks' and crystalline oxides' values were calculated beforehand in the DFT code, with the same PAW files. A threshold shift is the vacuum step of a blank, which is the same stack with a layer of HfO₂, less this stack's.", "check_against_measurements": "This method missed its check: for six elements, differences between mean shifts were 0.32 V off, where 0.25 was allowed and predicting no change gives 0.44. That supports a large change's direction, and not its size. The other quantities are unchecked. Measured with Al alone, in other stacks: +40 mV for each 10¹⁴/cm² (Suarez-Segovia et al., IEEE Electron Device Letters), and +0.12 V for 0.56 nm of its oxide (Zheng et al., IEEE Transactions on Electron Devices, 2022). No measured shift was compared for Ge.", "limits": "There is no silicon channel, gate metal or fixed charge, and the layer was put at the interface by hand. The potentials have no explicit long-range electrostatics. PET-MAD's energies favour large dipoles more than r²SCAN's do, so it probably exaggerates differences between layers. The slab's free faces can set its gap. The melt's height is fixed by an assumed volume for each oxide, which the added thickness mostly repeats.", "note": "This is one small glass. Its step scatters from glass to glass by 0.6 to 1.2 V, depending on the layer, so only the mean of many is a prediction. A state's shares are as the DFT code divides it among the atoms, and another division would give other shares.", "zero_of_the_shifts": "The blank only adds HfO₂ to HfO₂, which should shift nothing, yet its vacuum step lies 0.26 ± 0.05 V from that of the stack with no layer, for an unknown cause. So the zero of these shifts is unsure by about that much, and those from the blank were mostly more negative than the measured ones.", "threshold_shift_of_all_cells_V": {"mean": 0.017, "standard_error": 0.077, "cells": 126, "mean_from_the_stack_with_no_layer": 0.277}, "r2SCAN": {"vacuum_step_hafnia_less_silica_eV": -1.978, "slab_gap_eV": 4.075, "highest_filled_state_shares": {"O": 0.96, "Si": 0.03, "Hf": 0.01, "Ge": 0.0, "Al": 0.0}, "lowest_empty_state_shares": {"O": 0.49, "Si": 0.0, "Hf": 0.3, "Ge": 0.2, "Al": 0.01}, "threshold_shift_V": 1.012, "largest_force_left_eV_per_angstrom": 0.066, "dopants": {"Al": {"effective_coordination_number": 4.39, "oxygen_bond_angstrom": 1.834, "share_of_its_oxygens_on_Si": 0.11, "share_of_its_oxygens_on_Hf": 0.78}, "Ge": {"effective_coordination_number": 4.03, "oxygen_bond_angstrom": 1.764, "share_of_its_oxygens_on_Si": 0.46, "share_of_its_oxygens_on_Hf": 0.58}}, "Si_O_Si_bridges": 37, "oxygens_on_one_Si": 22, "O_O_bonds": 0}, "HSE06_on_that_structure": {"vacuum_step_hafnia_less_silica_eV": -2.101, "slab_gap_eV": 5.21}, "structure_from_the_learned_potentials": {"cell_angstrom": [10.5, 10.5, 29.0], "elements": "O Si Si Si O O O Si O O O O O O O Si O O Si Si O O Si O O Si O O Si O Si O Si O Si O O O Si O O O O O Si Si O O O Si O O O O Si O O Si O O O O O Si O Si O Si Si Si O O O O Hf O O O Hf Hf O Hf O Hf Hf O O Hf O O O O Hf O O O O Hf Hf O O O Hf O O Hf O O O O Hf O Hf Hf O O Hf Hf Hf O O O O O O O O O Hf O O Hf Hf Hf Hf O O O O Hf O O O O O O O O Ge O O O Al O O Ge Ge Ge O Ge Al O O Ge O O O", "tags": "00010101100101010011101101110001011110000001000010010101011110101100010112121211111222221212111212222222112122211212121121221211112122121122211111111111111111111111111", "positions_angstrom": [[7.743, 0.365, 5.59], [9.655, 6.299, 8.209], [7.18, 1.645, 6.465], [9.433, 6.283, 11.184], [1.966, 5.513, 5.792], [2.678, 3.714, 9.763], [10.245, 7.582, 7.424], [4.232, 6.457, 11.311], [2.51, 0.217, 10.937], [6.762, 8.245, 5.396], [7.498, 1.3, 8.043], [1.37, 3.807, 11.973], [8.402, 5.485, 7.558], [8.133, 6.744, 11.948], [0.429, 5.288, 8.131], [1.489, 4.746, 15.116], [3.124, 0.401, 6.817], [3.268, 7.054, 7.555], [8.901, 5.352, 15.874], [2.854, 3.748, 11.346], [3.934, 4.875, 11.697], [9.973, 4.476, 5.839], [8.566, 3.464, 11.618], [2.834, 7.238, 11.595], [5.882, 6.712, 7.383], [7.242, 0.604, 13.439], [6.821, 9.729, 14.164], [7.486, 10.141, 10.104], [1.796, 0.036, 7.687], [5.55, 1.588, 6.266], [4.544, 6.226, 8.141], [1.75, 8.335, 14.01], [3.195, 3.532, 8.233], [9.447, 6.887, 9.685], [0.55, 2.901, 13.063], [0.998, 3.337, 14.538], [9.325, 4.673, 10.888], [1.057, 1.199, 8.581], [6.973, 10.341, 8.592], [4.412, 6.795, 5.256], [4.245, 4.676, 7.759], [9.366, 8.758, 5.405], [4.045, 2.17, 8.342], [7.116, 3.955, 12.22], [7.913, 9.271, 5.985], [8.308, 4.665, 6.161], [7.144, 5.593, 5.358], [2.264, 9.379, 8.732], [8.618, 2.182, 10.621], [2.872, 6.86, 5.977], [5.365, 10.351, 8.234], [4.633, 6.487, 9.736], [7.734, 9.245, 7.634], [6.12, 1.249, 12.507], [6.051, 6.814, 5.771], [10.37, 10.241, 10.489], [7.751, 3.126, 6.135], [8.475, 2.164, 15.745], [4.596, 2.344, 15.189], [5.394, 6.941, 12.278], [7.02, 8.172, 16.262], [1.903, 3.441, 7.221], [0.228, 6.67, 12.086], [0.908, 4.65, 6.698], [1.326, 0.101, 16.196], [6.118, 9.254, 15.547], [0.64, 10.018, 6.716], [0.274, 8.526, 6.224], [4.538, 0.976, 7.384], [1.34, 10.49, 9.852], [1.712, 7.989, 5.587], [3.359, 0.145, 13.809], [0.973, 1.365, 12.825], [2.148, 5.839, 21.922], [5.059, 5.859, 19.59], [10.121, 2.344, 21.716], [5.615, 2.081, 18.03], [2.149, 9.34, 21.925], [7.069, 0.546, 18.46], [9.778, 5.723, 19.605], [3.3, 10.411, 19.585], [1.976, 3.97, 18.344], [0.103, 5.601, 15.588], [3.615, 9.338, 23.323], [6.279, 0.595, 22.221], [7.394, 2.346, 21.923], [4.866, 5.844, 21.738], [6.279, 7.593, 22.221], [5.653, 3.988, 20.079], [4.91, 0.592, 23.695], [5.535, 4.698, 14.118], [7.725, 4.095, 23.739], [9.761, 9.462, 19.683], [8.877, 7.547, 19.565], [0.78, 4.089, 20.067], [7.392, 9.345, 21.926], [0.988, 7.617, 20.036], [3.614, 2.338, 23.323], [8.871, 2.343, 23.303], [10.164, 7.594, 23.67], [7.723, 0.596, 23.738], [10.12, 5.843, 21.716], [3.614, 5.838, 23.32], [4.866, 9.344, 21.739], [3.544, 0.399, 16.932], [1.972, 0.67, 18.289], [2.466, 7.588, 23.739], [8.626, 0.735, 19.833], [2.467, 4.088, 23.738], [4.91, 7.59, 23.696], [1.035, 0.589, 22.204], [0.722, 5.885, 18.171], [9.914, 10.044, 16.45], [1.035, 4.088, 22.201], [6.042, 6.075, 17.945], [2.466, 0.588, 23.744], [6.825, 5.867, 13.16], [8.871, 5.842, 23.303], [5.423, 2.907, 13.492], [0.687, 2.34, 18.06], [10.165, 4.09, 23.671], [8.464, 9.537, 17.982], [10.162, 0.593, 23.671], [4.91, 4.092, 23.697], [6.254, 7.412, 20.164], [4.867, 2.345, 21.74], [5.906, 9.293, 18.61], [3.228, 2.558, 18.986], [7.257, 7.586, 18.149], [5.859, 0.796, 20.143], [2.149, 2.337, 21.925], [2.742, 9.461, 15.294], [1.034, 7.59, 22.201], [8.87, 9.343, 23.303], [9.847, 2.391, 19.634], [7.394, 5.844, 21.924], [3.793, 7.772, 19.56], [8.31, 1.726, 17.32], [7.725, 7.593, 23.738], [6.279, 4.094, 22.222], [10.12, 9.343, 21.716], [3.097, 5.554, 19.024], [0.725, 0.688, 20.117], [8.76, 4.058, 19.512], [0.512, 9.681, 18.21], [2.053, 7.725, 17.148], [7.269, 1.941, 14.568], [9.484, 1.046, 15.192], [4.624, 9.347, 19.835], [9.471, 3.107, 12.936], [2.323, 4.441, 16.437], [2.172, 5.661, 13.985], [0.415, 6.996, 16.74], [6.217, 0.198, 16.419], [3.582, 2.476, 12.205], [8.805, 0.461, 10.916], [2.242, 7.162, 18.836], [4.887, 1.412, 16.579], [4.596, 8.794, 15.433], [1.707, 7.004, 12.915], [4.888, 2.377, 19.776], [10.099, 8.246, 15.886], [8.788, 3.744, 15.861], [2.633, 0.932, 12.508], [8.604, 0.252, 12.629], [8.063, 6.003, 14.715], [8.83, 6.146, 17.316]]}, "structure_after_r2SCAN": {"cell_angstrom": [10.5, 10.5, 29.0], "elements": "O Si Si Si O O O Si O O O O O O O Si O O Si Si O O Si O O Si O O Si O Si O Si O Si O O O Si O O O O O Si Si O O O Si O O O O Si O O Si O O O O O Si O Si O Si Si Si O O O O Hf O O O Hf Hf O Hf O Hf Hf O O Hf O O O O Hf O O O O Hf Hf O O O Hf O O Hf O O O O Hf O Hf Hf O O Hf Hf Hf O O O O O O O O O Hf O O Hf Hf Hf Hf O O O O Hf O O O O O O O O Ge O O O Al O O Ge Ge Ge O Ge Al O O Ge O O O", "tags": "00010101100101010011101101110001011110000001000010010101011110101100010112121211111222221212111212222222112122211212121121221211112122121122211111111111111111111111111", "positions_angstrom": [[7.743, 0.365, 5.59], [9.655, 6.299, 8.209], [7.18, 1.645, 6.465], [9.41, 6.221, 11.16], [1.966, 5.513, 5.792], [2.668, 3.72, 9.757], [10.245, 7.582, 7.424], [4.204, 6.448, 11.318], [2.492, 0.202, 10.924], [6.762, 8.245, 5.396], [7.498, 1.3, 8.043], [1.347, 3.838, 11.963], [8.402, 5.485, 7.558], [8.112, 6.671, 11.936], [0.429, 5.288, 8.131], [1.431, 4.71, 15.138], [3.124, 0.401, 6.817], [3.268, 7.054, 7.555], [8.817, 5.28, 15.875], [2.83, 3.752, 11.337], [3.928, 4.857, 11.711], [9.973, 4.476, 5.839], [8.525, 3.44, 11.6], [2.796, 7.199, 11.626], [5.882, 6.712, 7.383], [7.143, 0.533, 13.404], [6.683, 9.682, 14.155], [7.474, 10.114, 10.101], [1.796, 0.036, 7.687], [5.55, 1.588, 6.266], [4.544, 6.226, 8.141], [1.612, 8.307, 13.996], [3.195, 3.532, 8.233], [9.45, 6.88, 9.688], [0.511, 2.923, 13.032], [0.982, 3.306, 14.516], [9.266, 4.625, 10.813], [1.057, 1.199, 8.581], [6.973, 10.341, 8.592], [4.412, 6.795, 5.256], [4.245, 4.676, 7.759], [9.366, 8.758, 5.405], [4.045, 2.17, 8.342], [7.072, 3.924, 12.194], [7.913, 9.271, 5.985], [8.308, 4.665, 6.161], [7.144, 5.593, 5.358], [2.264, 9.379, 8.732], [8.6, 2.122, 10.663], [2.872, 6.86, 5.977], [5.365, 10.351, 8.234], [4.606, 6.475, 9.742], [7.734, 9.245, 7.634], [6.043, 1.193, 12.462], [6.051, 6.814, 5.771], [10.359, 10.209, 10.484], [7.751, 3.126, 6.135], [8.401, 2.092, 15.699], [4.545, 2.319, 15.115], [5.359, 6.94, 12.289], [6.851, 8.13, 16.257], [1.903, 3.441, 7.221], [0.198, 6.55, 12.09], [0.908, 4.65, 6.698], [1.171, 0.011, 16.228], [5.96, 9.218, 15.534], [0.64, 10.018, 6.716], [0.274, 8.526, 6.224], [4.538, 0.976, 7.384], [1.325, 10.472, 9.838], [1.712, 7.989, 5.587], [3.221, 0.14, 13.814], [0.9, 1.387, 12.742], [1.958, 5.798, 21.925], [4.896, 5.81, 19.594], [9.932, 2.303, 21.718], [5.486, 2.057, 18.01], [1.959, 9.298, 21.928], [6.904, 0.499, 18.442], [9.616, 5.663, 19.592], [3.136, 10.314, 19.529], [1.838, 3.9, 18.365], [0.021, 5.537, 15.6], [3.425, 9.297, 23.325], [6.089, 0.554, 22.223], [7.204, 2.305, 21.926], [4.677, 5.803, 21.741], [6.089, 7.552, 22.224], [5.51, 3.947, 20.087], [4.72, 0.551, 23.698], [5.523, 4.665, 14.123], [7.535, 4.054, 23.742], [9.58, 9.407, 19.683], [8.706, 7.484, 19.563], [0.613, 4.042, 20.071], [7.202, 9.304, 21.928], [0.818, 7.564, 20.044], [3.425, 2.297, 23.325], [8.682, 2.302, 23.306], [9.974, 7.552, 23.673], [7.534, 0.555, 23.741], [9.93, 5.801, 21.718], [3.424, 5.797, 23.323], [4.676, 9.303, 21.742], [3.375, 0.467, 16.875], [1.815, 0.607, 18.267], [2.277, 7.547, 23.742], [8.458, 0.696, 19.815], [2.277, 4.047, 23.741], [4.72, 7.549, 23.698], [0.845, 0.547, 22.206], [0.585, 5.835, 18.182], [9.742, 9.986, 16.458], [0.845, 4.047, 22.203], [5.872, 6.025, 17.945], [2.276, 0.547, 23.746], [6.784, 5.845, 13.151], [8.682, 5.801, 23.306], [5.394, 2.9, 13.43], [0.543, 2.291, 18.06], [9.975, 4.049, 23.674], [8.29, 9.469, 17.988], [9.972, 0.552, 23.674], [4.72, 4.051, 23.7], [6.068, 7.389, 20.163], [4.678, 2.304, 21.742], [5.74, 9.249, 18.598], [3.092, 2.516, 19.017], [7.092, 7.528, 18.137], [5.695, 0.767, 20.132], [1.96, 2.296, 21.928], [2.595, 9.446, 15.273], [0.844, 7.548, 22.204], [8.681, 9.302, 23.306], [9.701, 2.334, 19.64], [7.204, 5.803, 21.926], [3.628, 7.7, 19.574], [8.189, 1.603, 17.253], [7.535, 7.552, 23.74], [6.089, 4.053, 22.224], [9.93, 9.302, 21.718], [2.934, 5.49, 19.065], [0.562, 0.646, 20.121], [8.609, 3.994, 19.49], [0.328, 9.638, 18.222], [1.906, 7.675, 17.168], [7.208, 1.876, 14.518], [9.434, 0.996, 15.156], [4.463, 9.268, 19.83], [9.435, 3.157, 12.933], [2.231, 4.387, 16.476], [2.133, 5.657, 14.045], [0.284, 6.946, 16.744], [6.051, 0.151, 16.408], [3.528, 2.464, 12.186], [8.792, 0.404, 10.935], [2.075, 7.093, 18.851], [4.765, 1.418, 16.535], [4.436, 8.765, 15.42], [1.653, 6.955, 12.927], [4.75, 2.34, 19.767], [9.943, 8.189, 15.912], [8.705, 3.672, 15.854], [2.566, 0.936, 12.481], [8.526, 0.158, 12.636], [8.015, 5.958, 14.71], [8.706, 6.064, 17.319]]}, "run_times": ["melt and quench of 2 cells with the learned potential PET-MAD, 64 runs (167 atoms): 1,915 to 5,042 s each on 4 vCPUs (AMD EPYC, Intel Xeon).", "r²SCAN relaxation, 128 runs (167 atoms): 102 to 1,306 s each on 16 vCPUs (AMD EPYC, Intel Xeon).", "HSE06 single point, 4 runs (167 atoms): 376 to 426 s each on 16 vCPUs (AMD EPYC)."]}